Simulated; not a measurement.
{"formula": "RbTl2PaF8", "space_group": "I-4m2", "property": "electric field gradients and quadrupole couplings", "method": {"name": "r²SCAN", "program": "dft", "known_error": "In our tests on 74 crystals, 83 quadrupole couplings of various elements lay typically 10% from the measured ones, and within 25% four times in five, though small ones can be far off."}, "notes": ["The gradients are for atoms at rest. Vzz is the tensor's principal value of largest size. A coupling is the size of eQVzz/h, for the isotope's tabulated quadrupole moment Q (Stone, IAEA, INDC(NDS)-0833, 2021). A site's number counts its element's sites in the structure's order. The gradients are calculated with harder PAW data than usual, which can change the gradients at elements other than Pa by about a tenth.", "Spin–orbit coupling is left out, which can move the gradients at and beside Tl and Pa. In our tests it moved some heavy elements' by next to nothing, and Bi's in Bi₂Se₃ by over half.", "The remaining notes are on the crystal's structure and ground state.", "Few compounds of Pa have been made, so a missing competing phase is likelier than usual.", "Where empty 5f levels set the gap, that in r²SCAN can be far narrower than a hybrid functional's, and we haven't tested it against measurement.", "With spin–orbit coupling a gap in r²SCAN is usually too narrow, so it needn't be nearer the real one than the gap without."], "structure": {"cell": {"a": 6.168, "c": 12.21}, "sites": [["Rb", "2a", 0, 0, 0], ["Tl", "2b", 0, 0, 0.5], ["Tl", "2c", 0, 0.5, 0.25], ["Pa", "2d", 0, 0.5, 0.75], ["F", "16j", 0.2075, 0.2925, 0.855]], "relaxed_in": "r²SCAN", "starting_structure": "a calculated one from the Alexandria database"}, "values": {"sites": {"Rb": {"Vzz_1e21_V_per_m2": -2.54, "asymmetry": 0.0, "isotope": "87Rb", "quadrupole_coupling_size_MHz": 8.21, "highest_NQR_line_MHz": 4.11}, "Tl1": {"Vzz_1e21_V_per_m2": -3.11, "asymmetry": 0.0}, "Tl2": {"Vzz_1e21_V_per_m2": 6.58, "asymmetry": 0.0}, "Pa": {"Vzz_1e21_V_per_m2": 0.57, "asymmetry": 0.0, "Vzz_axis": "along c"}, "F": {"Vzz_1e21_V_per_m2": 4.82, "asymmetry": 0.17}}}, "ground_state": {"method": "r²SCAN", "program": "dft", "energy_above_hull_meV_per_atom": 5, "magnetic_order": "none"}, "run_times": {"this_property": ["r²SCAN single point with electric field gradients (12 atoms, 200 k-points, 800 eV cutoff): 97 s on 4 vCPUs (Intel Xeon)."]}}